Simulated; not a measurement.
{"formula": "ZnGa5Al4", "space_group": "I4", "property": "Bader charges", "method": {"name": "r²SCAN, with Bader's analysis of the density", "program": "our DFT code", "known_error": "In our tests on over 100 crystals, our DFT code's and VASP's mean charges of an element differed by 0.01 e in the median, and by about 0.3 e at most, in perchlorates, where our DFT code's match a calculation with all the electrons."}, "notes": ["Sites are numbered by element in the order of the structure's list, and are given only where an element's atoms differ by 0.05 e or more.", "A Bader charge is not an oxidation state: in a salt it's usually smaller, and in an alloy it also counts how the atoms share the space.", "Our own script averages the atoms' charges, and gives any maximum of the density on a bond between two like atoms of a non-metal or metalloid to those atoms.", "Electrons between the atoms, as in an electride, count as an atom's unless the density has a maximum there."], "values": {"mean_charges_e": {"Zn": -0.58, "Ga": -0.56, "Al": 0.85}, "charges_of_unlike_sites_e": {"Ga1": -0.85, "Ga2": -0.49}, "mean_basin_volumes_Å3": {"Zn": 17.2, "Ga": 21.4, "Al": 13.8}}, "structure": {"cell": {"a": 7.986, "c": 5.627}, "sites": [["Zn", "2a", 0, 0, 0], ["Ga", "2a", 0, 0, 0.4493], ["Ga", "8c", 0.0641, 0.2982, 0.2205], ["Al", "8c", 0.0899, 0.2523, 0.7272]], "relaxed_in": "r²SCAN", "starting_structure": "a calculated one from the Alexandria database"}, "ground_state": {"method": "r²SCAN", "program": "our DFT code", "energy_above_hull_meV_per_atom": 141, "magnetic_order": "none"}, "run_times": {"this_property": ["Our DFT code, r²SCAN single point with Bader charges (10 atoms, 500 k-points): 61 s on 4 vCPUs (Intel Xeon)."]}}